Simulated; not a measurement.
{"formula": "C13H10BrN3O2", "space_group": "P-1", "property": "orbital make-up of the electronic states", "method": {"name": "r²SCAN+rVV10, with Löwdin's projections of the states", "program": "our DFT code", "known_error": "In our tests on 61 crystals, our DFT code and VASP agreed within 0.05 eV on a centre and 1 point on a share nine times in ten, but another choice of orbitals often changes a share by 10 to 60% of itself, and typically moves a centre by 0.1 eV, or by 0.3 for an early metal's d and 0.7 for a metal's p."}, "notes": ["Our DFT code projects the states on free atoms' orbitals, made orthogonal by Löwdin's method, and our own script averages over energy, so counts and shares are approximate.", "A shell's centre is the mean energy of the middle 80% of its filled states, over all its element's atoms, and its marks are the means around their 10% and 90% points. Its count includes its share of the bonds, so a formally empty shell has one too.", "Energies are from the valence-band top, and states are counted down to −12 eV. A shell may have gaps between its marks, so its centre is a mean and needn't be a level. Weight in a distant band can pull a mark far out, and the centre too.", "The shares of the highest filled and the lowest empty state are means over any states that are degenerate with them. Those within 0.3 eV can differ, since a flatter band nearby can outweigh that state.", "The rest of the states lies in shells that aren't named, such as most elements' outer s, or in no orbital, as between the atoms.", "These states are calculated without spin–orbit coupling, which would split Br 4p.", "The remaining notes are on the crystal's structure and ground state.", "In a crystal of molecules, the gap in r²SCAN+rVV10 was typically 35 to 45% narrower than by G₀W₀ in our tests."], "caution": "Some of these results are doubtful; see the notes after them.", "structure": {"cell": {"a": 7.358, "b": 7.834, "c": 11.07, "alpha": 72.72, "beta": 84.94, "gamma": 74.43}, "sites": [["C", "2i", -0.015, 0.1157, 0.3246], ["C", "2i", 0.0391, 0.0261, 0.7201], ["C", "2i", 0.0768, 0.7037, 0.748], ["C", "2i", 0.1225, 0.9933, 0.8341], ["C", "2i", 0.1595, 0.6649, 0.8656], ["C", "2i", 0.1831, 0.8095, 0.9101], ["C", "2i", 0.2177, 0.4816, 0.9465], ["C", "2i", 0.2653, 0.7661, 0.0319], ["C", "2i", 0.3166, 0.5901, 0.1068], ["C", "2i", 0.329, 0.2609, 0.1145], ["C", "2i", 0.4169, 0.3281, 0.6229], ["C", "2i", 0.4028, 0.1617, 0.2417], ["C", "2i", 0.4905, 0.1338, 0.6138], ["H", "2i", 0.0581, 0.5915, 0.7158], ["H", "2i", 0.0542, 0.0847, 0.4137], ["H", "2i", 0.1403, 0.1062, 0.8656], ["H", "2i", 0.2866, 0.8777, 0.0637], ["H", "2i", 0.3146, 0.3321, 0.7002], ["H", "2i", 0.3488, 0.4159, 0.5342], ["H", "2i", 0.3802, 0.0798, 0.5907], ["H", "2i", 0.3774, 0.5471, 0.1996], ["H", "2i", 0.3964, 0.8784, 0.4564], ["H", "2i", 0.469, 0.6169, 0.3612], ["O", "2i", 0.4291, 0.2384, 0.3171], ["O", "2i", 0.4345, 0.9802, 0.2627], ["N", "2i", 0.2114, 0.3225, 0.9288], ["N", "2i", 0.2813, 0.1867, 0.0334], ["N", "2i", 0.2908, 0.4496, 0.0636], ["Br", "2i", 0.0505, 0.7255, 0.3817]], "relaxed_in": "r²SCAN+rVV10", "starting_structure": "a measured one from the Crystallography Open Database"}, "values": {"filled_shells": {"C 2p": {"electrons_per_atom": 2.7, "centre_eV": -5.08, "lower_mark_eV": -9.9, "upper_mark_eV": -1.2}, "H 1s": {"electrons_per_atom": 0.7, "centre_eV": -5.45, "lower_mark_eV": -10.1, "upper_mark_eV": -2.6}, "O 2p": {"electrons_per_atom": 4.5, "centre_eV": -3.87, "lower_mark_eV": -8.0, "upper_mark_eV": -1.2}, "N 2p": {"electrons_per_atom": 3.3, "centre_eV": -4.58, "lower_mark_eV": -10.4, "upper_mark_eV": -0.7}, "Br 4p": {"electrons_per_atom": 5.0, "centre_eV": -2.33, "lower_mark_eV": -5.5, "upper_mark_eV": -1.0}}, "shares_within_0.3_eV_of_the_valence_band_top_percent": {"C 2p": 70, "N 2p": 19, "Br 4p": 6, "O 2p": 4, "the rest": 1}, "shares_within_0.3_eV_of_the_conduction_band_bottom_percent": {"C 2p": 69, "N 2p": 15, "O 2p": 11, "Br 4p": 1, "H 1s": 1, "the rest": 3}, "shares_of_the_highest_filled_state_percent": {"C 2p": 79, "N 2p": 15, "Br 4p": 3, "O 2p": 2, "the rest": 1}, "shares_of_the_lowest_empty_state_percent": {"C 2p": 68, "N 2p": 17, "O 2p": 11, "H 1s": 1, "the rest": 3}}, "ground_state": {"method": "r²SCAN+rVV10", "program": "our DFT code", "energy_above_hull_meV_per_atom": 290, "magnetic_order": "none"}, "notes_on_the_results": {"notes": ["What a shell has below the lowest energy that is counted, as in the 2s bands of N, O and F, is left out, so its count can be short. That limit may run through a band here, so the marks and centres of H 1s and N 2p may depend on it.", "The remaining notes are on the crystal's structure and ground state.", "Its volume ends 7% smaller than in the measured structure from which it began. The calculation leaves out thermal and zero-point expansion."]}, "run_times": {"this_property": ["Our DFT code, r²SCAN+rVV10 single point with density of states (58 atoms, 48 k-points, 384-point k-mesh for the density of states): 5.5 min on 16 vCPUs (Intel Xeon)."]}}